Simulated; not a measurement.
{"formula": "PbMgCdF6", "space_group": "P-31c", "property": "relaxed structure and formation energy", "method": {"name": "r²SCAN", "program": "dft", "known_error": "On oxides and halides in our tests, it missed measured formation enthalpies by 0.07 eV per atom and volumes by 1% on average. Its competing phases and elements may have used any of our builds. Put on one zero, their energies agreed within 0.13 meV per atom in nine of ten, but about one magnetic run in fifty ended in another state."}, "notes": ["A learned potential took the relaxation's first steps, and DFT finished it. No distortion of lower symmetry was looked for, except any that an order of spins or orbitals brings, so the crystal may be unstable against one.", "The values with spin–orbit coupling rest on a further run, with no atom moved. All the others leave it out. In our tests on four compounds of Pb, formation energies lay 0.12 eV per atom below measured enthalpies on average without the coupling, and 0.03 below with it.", "The hull is built from a list of measured and predicted phases of these elements, in the same method. Most of those were relaxed by a learned potential and then loosely by DFT, which in a few left the potential's cell as it was.", "Without spin–orbit coupling, which lowers free atoms of Tl, Pb, Bi and Po, the cohesive energy is too high.", "The formation energy is relative to fcc Pb, hcp Mg, hcp Cd and F₂ molecules.", "Our list of phases has no other structure of this formula, so none was compared.", "Without spin–orbit coupling, the gap in r²SCAN of a halide of Tl or Pb is typically about 10% too narrow.", "With spin–orbit coupling a gap in r²SCAN is usually too narrow, so it needn't be nearer the real one than the gap without."], "values": {"formation_energy_eV_per_atom": -2.914, "energy_above_hull_meV_per_atom": 51, "cohesive_energy_eV_per_atom": 4.12, "band_gap_eV": 4.65, "gap_is_direct": false, "least_direct_gap_eV": 4.87, "density_g_per_cm3": 5.52, "volume_Å3_per_atom": 15.3, "magnetic_order": "none", "formation_energy_with_spin_orbit_eV_per_atom": -2.87, "band_gap_with_spin_orbit_eV": 4.39, "least_direct_gap_with_spin_orbit_eV": 4.62, "dimensions_of_bonding": 3, "is_polar": false, "nearest_neighbours_Å": {"Mg–F": 1.99, "Cd–F": 2.23, "Pb–F": 2.48}, "neighbours": {"Pb": "6 F at 2.48 Å [PbF₆ octahedron]", "Mg": "6 F at 1.99 Å [MgF₆ octahedron, angles 86 to 92°]", "Cd": "6 F at 2.23 Å [CdF₆ octahedron, angles 75 to 97°]", "F": "1 Mg at 1.99 Å, 1 Cd at 2.23 Å and 1 Pb at 2.48 Å"}, "shortest_distances_of_other_pairs_Å": {"Mg–Cd": 3.23}, "lowest_mixture_of_other_formulas": [{"formula": "Pb2MgF6", "space_group": "P4_2/ncm", "share_of_atoms": 0.5, "formation_energy_eV_per_atom": -2.988, "structure_is_by_analogy": true}, {"formula": "CdF2", "space_group": "Fm-3m", "share_of_atoms": 0.333, "formation_energy_eV_per_atom": -2.495, "structure_is_from": "the Materials Project"}, {"formula": "MgF2", "space_group": "P4_2/mnm", "share_of_atoms": 0.167, "formation_energy_eV_per_atom": -3.835, "structure_is_from": "the Materials Project"}], "energy_above_that_mixture_meV_per_atom": 51}, "structure": {"cell": {"a": 5.595, "c": 10.156}, "sites": [["Pb", "2b", 0, 0, 0], ["Mg", "2c", "1/3", "2/3", 0.25], ["Cd", "2d", "2/3", "1/3", 0.25], ["F", "12i", 0.0317, 0.3758, 0.1411]], "relaxed_in": "r²SCAN", "before_relaxation": {"source": "a calculated one from the Alexandria database", "space_group": "P-31c", "cell": {"a": 5.678, "c": 10.296}, "sites": [["Pb", "2b", 0, 0, 0], ["Mg", "2c", "1/3", "2/3", 0.25], ["Cd", "2d", "2/3", "1/3", 0.25], ["F", "12i", 0.032, 0.3743, 0.141]]}}, "notes_on_the_results": {"notes": ["Through its 6 F, Pb shares corners with 6 Mg and 6 Cd. Through its 6 F, Mg shares edges with 3 Cd, and corners with 6 Pb. Through its 6 F, Cd shares edges with 3 Mg, and corners with 6 Pb.", "No moments survive from a start with parallel spins.", "The band gap is indirect, from a point near k = (0.33, 0.33, 0.4) to Γ. The least direct gap lies at Γ. Here k is in the reciprocal axes of the conventional cell."]}, "run_times": {"relaxation_and_ground_state": ["The learned potential PET-MAD, first guess at the structure, which DFT may not use (18 atoms): 14 s on 4 vCPUs (AMD EPYC).", "r²SCAN single point, 3 runs (18 atoms): from 11 s (32 k-points) to 30 s (196 k-points) on 4 vCPUs (Intel Xeon), summing to 66 s.", "r²SCAN relaxation (18 atoms, 48 k-points, 8 steps): 33 s on 4 vCPUs (Intel Xeon).", "r²SCAN single point with band energies, 3 runs (18 atoms, 48 k-points): from 18 s (bands at 15 k-points) to 28 s (bands at 36 k-points) on 4 vCPUs (Intel Xeon), summing to 67 s.", "r²SCAN+SOC single point with band energies, 2 runs (18 atoms, 32 k-points): 10 s (with a search for the band edges over many further k-points) and 16 s (bands at 10 k-points) on 16 vCPUs (Intel Xeon).", "Together these used 19 vCPU-minutes."]}}